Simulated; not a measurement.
{"fragment": "Pt(cyclo[CCHCHCHCH])(CH3)3", "formula": "PtC8H13", "face": "PtSi(011)", "about": "Part of a network of reactions for the thermal atomic layer deposition of PtSi on itself. The slab was cut from the crystal at rev-vdW-DF2's lattice (a = 5.657, b = 3.626, c = 5.967 Å), and is 8.2 Å thick, with its lowest 50% of atoms held and Si outermost. In rev-vdW-DF2 it had the lowest surface energy of 37 endings of 9 low-index faces that aren't polar, each in its smallest cell, at chemical potentials midway between those of the film's equilibria with its two neighbouring solids. In rev-vdW-DF2's tests of this slab with Cl, CO and an adatom, a finer k-mesh than the energies' moved an energy of adsorption by up to 0.02 eV (1.4%), and more held layers by 0.11 eV (9.7%), where the percentages are of those energies' mean size.", "method": "Plane-wave PAW DFT. rev-vdW-DF2 made the structures and vibrations, from starts that learned potentials proposed, and r²SCAN+rVV10, optB88-vdW and RPBE are single points on those structures. optB88-vdW is close kin to rev-vdW-DF2, so their agreement shows little, and RPBE has no dispersion, so it binds large fragments too weakly. A star marks what is adsorbed. Each fragment is alone in its cell on a clean face, where a film that grows is crowded and rough. Energies are electronic, with no zero-point energy unless they say so. The slab is Pt48Si48, with its lowest 48 atoms held, in a cell of 1.58 nm² by 25 Å, with a dipole correction. Its k-mesh is 2×2 shifted for structures and 2×2 shifted for energies, which are extrapolated from a Gaussian smearing of 0.2 eV. Each energy had a search for lower electronic states. rev-vdW-DF2's also tested for a magnet, and the other methods have spin only where it found one. Free molecules and solids were relaxed in rev-vdW-DF2 too, in cells and meshes of their own, and each method has one cutoff for them and the slab. Atoms count as bonded within 1.22 times the sum of their covalent radii plus 0.1 Å, and hollows of different stacking aren't told apart. Wavenumbers are with the slab held still, so by the reduced mass the stretch of a bond to one of its atoms is too low, by up to about half where that atom is much the lighter.", "search": "The learned potential PET-MAD relaxed 112 starts, which were made by docking it at random sites. It then tried 96 changes to the lowest. Another learned potential relaxed 144 more starts. DFT relaxed 5 of the proposed structures.", "known_errors": ["Against 9 binding energies of H, O and small molecules on Ru, Rh and Ir, derived from measurements, the mean absolute error was 0.33 eV (29% of the mean size) in rev-vdW-DF2, 0.49 (43%) in r²SCAN+rVV10, 0.33 (29%) in optB88-vdW and 0.29 (25%) in RPBE. In rev-vdW-DF2, all of them were too strong. RPBE's error is mostly that of NH₃ and two alkanes, which it binds too weakly or not at all. In rev-vdW-DF2, 7 differences between them of over 0.2 eV (0.61 on average) were 25% off, and 100% had the right sign. So rev-vdW-DF2 missed our pass mark (0.2 eV and 25%, with differences under 50% off and 85% right in sign). Trends between faces are barely tested. No measured case had a halogen, a precursor or a large ligand, or was on Mo or a compound.", "In all 26 whole reactions that were checked against tabulated enthalpies (of metal halides, carbonyls and RuO₄), all four methods put the way from the gaseous precursor to the film too far uphill, by a mean 1.6 to 1.9 eV a molecule (47% to 57% of the mean size). Their spread doesn't show this error, and how it's shared among the steps is unknown.", "A random 75 early fragments were searched again, about three times as hard and from another seed. In rev-vdW-DF2 that found a state over 0.1 eV lower (3% of a mean formation energy) in 6 of them, by at most 0.8 eV. The larger ones among them had had about 50 to 65 starts on PET-MAD, where later ones have 112."], "first_starts_that_became_something_else_on_PET-MAD": {"Pt(cyclo[CCHCHCHCH])(CH3)2* + CH3*": 27, "Pt(cyclo[CCHCHCHCH])(CH3)* + 2 CH3*": 3, "Pt(MeCp)(CH3)2*": 2, "Pt(CH2)(CH3)2* + (Cp)*": 1}, "formation_energy_eV": {"reaction": "Pt(solid) + 8 CH4(g) → Pt(cyclo[CCHCHCHCH])(CH3)3* + 9.5 H2(g)", "rev-vdW-DF2": 7.6, "r²SCAN+rVV10": 8.1, "optB88-vdW": 7.41, "RPBE": 9.84, "range": "2.43 eV, 29% of their mean size (0.69 eV without RPBE)", "signs": "agree"}, "in_rev-vdW-DF2": {"bonded": "Pt to 1 Si; C to 1 Si (×2)", "bonds_to_the_slab_Å": {"Pt1–Si(s)": [2.39], "C6–Si(s)": [1.97], "C14–Si(s)": [1.81]}, "own_bonds_Å": {"Pt1–C2": 2.03, "Pt1–C6": 2.48, "Pt1–C10": 2.09, "Pt1–C15": 2.28, "C14–C15": 1.46, "C15–C17": 1.44, "C17–C19": 1.4, "C14–C21": 1.41, "C19–C21": 1.41}, "bader_charge_e": -1.66, "bader_charges_e": {"Pt1": 0.04, "C2": -0.1, "C6": -0.64, "C10": -0.14, "C14": -0.8, "C15": -0.13, "C17": -0.06, "C19": -0.03, "C21": -0.04}, "work_function_eV": {"clean": 5.07, "with_it": 4.78}, "largest_move_of_a_slab_atom_Å": 0.16, "poses_and_their_eV_above_it_on_the_structures_mesh": [["Pt to 1 Si; C to 1 Si (×2)", 0.0], ["Pt to 1 Si; C to 1 Si", 0.08], ["Pt to 2 Si; C to 1 Si (×2)", 0.27], ["Pt to 1 Pt and 2 Si; C to 1 Si (×2)", 0.68], ["Pt to 1 Si; C to 1 Si (×2)", 0.86]], "structure_Å": "Pt1 0.00 0.00 2.21; C2 1.88 -0.75 2.41; H3 2.01 -1.64 1.77; H4 2.00 -1.05 3.46; H5 2.61 0.03 2.15; C6 -2.33 0.66 1.71; H7 -3.14 -0.09 1.75; H8 -2.73 1.67 1.54; H9 -1.89 0.68 2.74; C10 -0.61 -1.97 2.55; H11 -1.69 -2.07 2.33; H12 -0.46 -2.16 3.62; H13 -0.05 -2.71 1.97; C14 1.58 2.55 1.70; C15 0.47 2.19 2.59; H16 -0.52 2.63 2.45; C17 1.05 2.02 3.89; H18 0.49 1.86 4.81; C19 2.44 2.17 3.79; H20 3.16 2.04 4.60; C21 2.77 2.50 2.45; H22 3.77 2.64 2.05; Si(s) -1.19 0.27 0.16; Si(s) 1.31 2.86 -0.06"}, "run_times": ["a search for a fragment's poses with the learned potential PET-MAD (118 atoms): 1,354 s on 16 vCPUs (Intel Xeon).", "relaxations with a learned potential, and not DFT (118 atoms): 32 s on one shared H100.", "rev-vdW-DF2 relaxation of a slab, 6 runs (96 to 118 atoms): 43 to 902 s each on 16 vCPUs (AMD EPYC, Intel Xeon).", "rev-vdW-DF2 single point on a slab, with a search for lower electronic states, 4 runs (96 to 118 atoms): 25 to 1,211 s each on 16 vCPUs (AMD EPYC, Intel Xeon).", "r²SCAN+rVV10 single point on a slab, with a search for lower electronic states, 2 runs (96 to 118 atoms): 137 to 196 s each on 16 vCPUs (AMD EPYC).", "optB88-vdW single point on a slab, with a search for lower electronic states, 2 runs (96 to 118 atoms): 42 to 58 s each on 16 vCPUs (AMD EPYC).", "RPBE single point on a slab, with a search for lower electronic states, 2 runs (96 to 118 atoms): 25 to 34 s each on 16 vCPUs (AMD EPYC).", "rev-vdW-DF2 force constants of an adsorbate by finite differences in the DFT code, 4 runs (118 atoms): 1,039 to 1,481 s each on 16 vCPUs (AMD EPYC, Intel Xeon)."]}